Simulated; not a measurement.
{"formula": "Sc6NbAl5", "space_group": "Immm", "property": "electric field gradients and quadrupole couplings", "method": {"name": "r²SCAN", "program": "dft", "known_error": "In our tests on 74 crystals, none a known magnet or with a U, 83 quadrupole couplings lay typically 10% from the measured ones, but small ones can be far off, and in four salts with nearly degenerate d orbitals Fe's Mössbauer splittings were mostly 1.6 to 3 times too large."}, "notes": ["The gradients are for atoms at rest. Vzz is the tensor's principal value of largest size. A coupling is the size of eQVzz/h, for the isotope's tabulated quadrupole moment Q (Stone, IAEA, INDC(NDS)-0833, 2021). A site's number counts its element's sites in the structure's order.", "The remaining notes are on the crystal's structure and ground state.", "r²SCAN can give a metal moments that are too large, or that the real one lacks, and can choose the wrong order."], "caution": "Some of these results are doubtful; see the notes after them.", "values": {"sites": {"Sc1": {"Vzz_1e21_V_per_m2": 0.77, "asymmetry": 0.24, "isotope": "45Sc", "quadrupole_coupling_size_MHz": 4.11, "highest_NQR_line_MHz": 0.876}, "Sc2": {"Vzz_1e21_V_per_m2": -1.58, "asymmetry": 0.03, "isotope": "45Sc", "quadrupole_coupling_size_MHz": 8.39, "highest_NQR_line_MHz": 1.8}, "Nb": {"Vzz_1e21_V_per_m2": -3.92, "asymmetry": 0.88, "isotope": "93Nb", "quadrupole_coupling_size_MHz": 30.3, "highest_NQR_line_MHz": 4.72}, "Al1": {"Vzz_1e21_V_per_m2": -1.41, "asymmetry": 0.12, "Vzz_axis": "along b", "isotope": "27Al", "quadrupole_coupling_size_MHz": 4.99, "highest_NQR_line_MHz": 1.49}, "Al2": {"Vzz_1e21_V_per_m2": 0.88, "asymmetry": 0.79, "Vzz_axis": "along b", "isotope": "27Al", "quadrupole_coupling_size_MHz": 3.14, "highest_NQR_line_MHz": 0.858}, "Al3": {"Vzz_1e21_V_per_m2": -0.04, "asymmetry": 0.86, "Vzz_axis": "at 59° to its shortest bond (to Sc)", "isotope": "27Al", "quadrupole_coupling_size_MHz": 0.146, "highest_NQR_line_MHz": 0.04}}}, "structure": {"cell": {"a": 4.782, "b": 6.815, "c": 14.438}, "sites": [["Sc", "4g", 0, 0.2521, 0], ["Sc", "8l", 0, 0.2484, 0.3324], ["Nb", "2b", 0, 0.5, 0.5], ["Al", "2c", 0.5, 0.5, 0], ["Al", "4i", 0, 0, 0.1583], ["Al", "4j", 0.5, 0, 0.3336]], "relaxed_in": "r²SCAN", "starting_structure": "a calculated one from the Alexandria database"}, "ground_state": {"method": "r²SCAN", "program": "dft", "energy_above_hull_meV_per_atom": 27, "magnetic_order": "antiferromagnetic", "kind_of_order_is_decided_in_this_method": false}, "notes_on_the_results": {"notes": ["At Al3, a coarser mesh of k-points changes the gradient by 16%.", "By Löwdin's projections, Al1's p orbital along the axis of Vzz holds 0.96 electrons, and the two across it 0.82 each on average; Al2's p orbital along the axis of Vzz holds 0.82 electrons, and the two across it 0.90 each on average; Al3's p orbital along the axis of Vzz holds 0.85 electrons, and the two across it 0.85 each on average. These counts move charge from anions to cations, so they compare only between sites with like neighbours, and to about 0.03 electron. In our tests an imbalance of under 0.2 electron followed the gradient poorly.", "At Sc1, Sc2 and Nb, a coarser mesh of k-points may change the gradient by up to a quarter, or by 0.04 × 10²¹ V/m² where it is small.", "The gradients are those of the magnetic state, whose order, uneven filling of the orbitals or slight distortion can give a site a gradient or an asymmetry that the structure's symmetry forbids. Where it makes a site's atoms differ, the largest is given. Vzz runs from −1.58 to −1.51 at Sc2. An NQR line leaves out the hyperfine field of that order, which would split it.", "Where the asymmetry is near 1, Vzz's sign and axis say little.", "The remaining notes are on the crystal's structure and ground state.", "The magnetic order is undecided, since the lowest states are too close to rank with confidence."]}, "run_times": {"this_property": ["r²SCAN single point with electric field gradients, 2 runs (24 atoms, spin-polarised): 74 s (240 k-points) and 1.8 min (432 k-points) on 16 vCPUs (AMD EPYC).", "r²SCAN single point (24 atoms, 240 k-points, spin-polarised): 99 s on 16 vCPUs (AMD EPYC).", "Together these used 74 vCPU-minutes."]}}